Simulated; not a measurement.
{"material": "amorphous Ti₄₉Nb₃₀Si₁₄W₇ oxide", "family": "optical oxide films and glasses", "design": {"base": "Ti", "second": "W", "second_percent": 7, "third": "Si", "third_percent": 14, "fourth": "Nb", "fourth_percent": 30}, "nominal_atomic_percent": {"Nb": 9.32, "O": 68.94, "Si": 4.35, "Ti": 15.22, "W": 2.17}, "method": "The learned potential PET-MAD-S 1.6 cooled 6 melts of about 99 atoms (starting temperature 3100 to 4100 K) at 68 to 90 K/ps, with its pressure corrected to DFT's, to 45% of their starting temperature, and then to 300 K in a few ps. r²SCAN+rVV10 then relaxed each glass's atoms and volume at 0 K. Springs kept the hot anions from pairing. So fast a quench leaves more disorder than a real glass has, and the composition may really crystallise or unmix. VASP then calculated the cells in r²SCAN+rVV10 at one k-point, without spin. A cell counts as relaxed if no force is over 0.15 eV/Å. A learned potential proposes how the ions follow a strain or a field, and directions in which it slides are pinned. That can leave one cell's modulus a fifth too high. The moduli are Voigt's averages, an upper bound. Neighbours are counted within 1.32 times the cation's usual distance to its three nearest anions, and their means are over the cations. The mean bond length averages each kind of bond's median. The formation energy is from the elements' crystals and molecules, whose runs had their own cutoff and k-meshes, with no correction. The electrons' responses are plain r²SCAN's. The spectrum is of independent electrons on a finer mesh, with the empty bands raised by HSE06's shift. Tauc's line is fitted where α is 30,000 to 200,000 per cm, and no gap is given where it ends well below the cells' lowest transitions. The index is at 633 nm, from ε∞ in a finite field, with that spectrum's dispersion.", "check_against_measurements": {"summary": "Against measurements on dense films and bulk glasses of oxides and oxynitrides, this method's mean error, and its root-mean-square error in a change, were: density 1% low and 5% (45 cases); Young's modulus 18% low and 21% (29 cases); index 1% high and 3% (34 cases); dielectric constant κ 3% low and 37% (76 cases); Tauc gap 13% low and 23% (31 cases, and 1 with no value). Over amorphous materials of all sorts, they were 1% high and 2% for 50 bond lengths, and 1% high and 13% for 53 coordination numbers. No formation energy or thermal conductivity was compared.", "properties": {"density": {"bar": "met", "least_change_taken_as_resolved": "12%"}, "Young's modulus": {"bar": "missed, with an error in a change of 21% (23% among films), against a bar of 11% and 64% for predicting no change", "least_change_taken_as_resolved": "26%"}, "refractive index": {"bar": "missed, with an error in a change of 4.1% among films, against a bar of 3.5% and 19% for predicting no change", "least_change_taken_as_resolved": "7%"}, "dielectric constant κ": {"bar": "missed, with an error in a change of 37% (45% among films), against a bar of 15% and 90% for predicting no change", "least_change_taken_as_resolved": "57%"}, "Tauc gap": {"bar": "missed, with an error in a change of 23%, against a bar of 9% and 39% for predicting no change", "least_change_taken_as_resolved": "26%"}, "mean bond length": {"bar": "missed, with an error in a change of 2.7% among films, against a bar of 2% and 22% for predicting no change", "least_change_taken_as_resolved": "4%"}, "mean coordination number": {"bar": "missed, with an error in a change of 13% (15% among films), against a bar of 10% and 69% for predicting no change", "least_change_taken_as_resolved": "17%"}}}, "density_g_per_cm3": {"mean": 4.065, "standard_error": 0.08, "cells": 6}, "youngs_modulus_gpa": {"mean": 80.515, "standard_error": 4.487, "cells": 6}, "refractive_index": {"mean": 2.16, "standard_error": 0.031, "cells": 4}, "static_dielectric_constant": {"mean": 19.691, "standard_error": 0.911, "cells": 4}, "tauc_gap_ev": {"mean": 4.075, "standard_error": 0.036, "cells": 4}, "mean_coordination": {"mean": 5.254, "standard_error": 0.051, "cells": 6}, "mean_bond_length_angstrom": {"mean": 1.887, "standard_error": 0.004, "cells": 6}, "formation_energy_ev_per_atom": {"mean": -2.988, "standard_error": 0.006, "cells": 6}, "reuss_lower_bound_on_youngs_modulus_gpa": 63.674, "neighbours": {"Nb": {"O": {"number": 5.643, "median_distance_angstrom": 1.952}}, "O": {"Nb": {"number": 0.769, "median_distance_angstrom": 1.952}, "Si": {"number": 0.255, "median_distance_angstrom": 1.626}, "Ti": {"number": 1.173, "median_distance_angstrom": 1.906}, "W": {"number": 0.168, "median_distance_angstrom": 1.864}}, "Si": {"O": {"number": 4.038, "median_distance_angstrom": 1.626}}, "Ti": {"O": {"number": 5.356, "median_distance_angstrom": 1.906}}, "W": {"O": {"number": 5.308, "median_distance_angstrom": 1.864}}}, "spectrum": {"note": "Near and below the gap it includes the defect states that so fast a quench leaves.", "photon_energy_ev": [3.1, 3.6, 4.1, 4.6, 5.1, 5.6, 6.1, 6.6, 7.1], "epsilon_2": [0.0, 0.0, 0.026, 0.994, 3.52, 5.443, 5.846, 5.535, 4.885]}, "notes_on_the_results": {"remarks": ["HSE06's highest filled and lowest empty levels at Γ, which may be a defect's, lie 4.19, 4.23, 4.01, 3.96 eV apart in the cells. It puts the six levels on each side of the gap 1.14 eV further apart, on average, than r²SCAN does.", "Tauc's line is fitted to the cells' mean r²SCAN spectrum of independent electrons, raised by that much, where α is 30,000 to 200,000 cm⁻¹. α first reaches 10,000 cm⁻¹ at 4.25 eV and 100,000 cm⁻¹ at 4.70 eV.", "The cells' own indices are 2.136, 2.085, 2.187, 2.228, and those cells' mean density is 4.072 g/cm³."]}, "run_times": ["melt and quench on the learned potential PET-MAD-S 1.6 (with VASP's single points, to correct its pressure), 6 runs (96 to 103 atoms): 6,608 to 9,292 s each on 4 vCPUs (AMD EPYC).", "r²SCAN+rVV10 relaxation in VASP, 6 runs (96 to 103 atoms): 449 to 1,200 s each on 16 vCPUs (AMD EPYC, Intel Xeon).", "r²SCAN response to a field in VASP, 4 runs (96 to 100 atoms): 1,950 to 4,177 s each on 16 vCPUs (AMD EPYC, Intel Xeon).", "r²SCAN response to a field in VASP (again, by damped steps, as the Born charges had missed their sum rule), 3 runs (96 to 100 atoms): 2,463 to 6,486 s each on 16 vCPUs (AMD EPYC, Intel Xeon).", "r²SCAN+rVV10 force constants in VASP, 4 runs (96 to 100 atoms): 755 to 1,253 s each on 16 vCPUs (AMD EPYC, Intel Xeon).", "r²SCAN+rVV10 elastic constants in VASP, 6 runs (96 to 103 atoms): 1,020 to 2,108 s each on 16 vCPUs (AMD EPYC).", "HSE06 levels in VASP, 4 runs (96 to 100 atoms): 176 to 1,144 s each on 16 vCPUs (AMD EPYC, Intel Xeon).", "r²SCAN optical spectrum in VASP, 4 runs (96 to 100 atoms): 500 to 1,302 s each on 16 vCPUs (AMD EPYC, Intel Xeon)."]}